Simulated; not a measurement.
{"formula": "CsRbNiH6", "space_group": "P3m1", "property": "orbital make-up of the electronic states", "method": {"name": "r²SCAN+rVV10, with Löwdin's projections of the states", "program": "our DFT code", "known_error": "In our tests on 61 crystals, our DFT code and VASP agreed within 0.05 eV on a centre and 1 point on a share nine times in ten, but another choice of orbitals often changes a share by 10 to 60% of itself, and typically moves a centre by 0.1 eV, or by 0.3 for an early metal's d and 0.7 for a metal's p."}, "notes": ["Our DFT code projects the states on free atoms' orbitals, made orthogonal by Löwdin's method, and our own script averages over energy, so counts and shares are approximate.", "A shell's centre is the mean energy of the middle 80% of its filled states, over all its element's atoms, and its marks are the means around their 10% and 90% points. Its count includes its share of the bonds, so a formally empty shell has one too.", "Energies are from the valence-band top, and states are counted down to −12 eV, or −17 for Cs 5p and Rb 4p. A shell may have gaps between its marks, so its centre is a mean and needn't be a level. Weight in a distant band can pull a mark far out, and the centre too.", "The shares of the highest filled and the lowest empty state are means over any states that are degenerate with them. Those within 0.3 eV can differ, since a flatter band nearby can outweigh that state.", "The rest of the states lies in shells that aren't named, such as most elements' outer s, or in no orbital, as between the atoms. At the lowest empty state it is so large that the named shells are a poor description. Most metals' empty p shells aren't projected on, so their neighbours' counts and shares take in part of that weight.", "The empty d shell of Cs isn't projected on, so the other atoms' shares take in part of that weight.", "These states are calculated without spin–orbit coupling, which would split Cs 5p and Rb 4p.", "The remaining notes are on the crystal's structure and ground state.", "The gap in r²SCAN+rVV10 is typically 20 to 30% too narrow, by our tests."], "caution": "The crystal's structure or ground state is in some doubt; see the notes after the results.", "values": {"filled_shells": {"Cs 5p": {"electrons_per_atom": 6.0, "centre_eV": -6.96, "lower_mark_eV": -7.1, "upper_mark_eV": -6.3}, "Rb 4p": {"electrons_per_atom": 6.0, "centre_eV": -9.63, "lower_mark_eV": -9.7, "upper_mark_eV": -9.5}, "Ni 3d": {"electrons_per_atom": 8.7, "centre_eV": -0.76, "lower_mark_eV": -2.3, "upper_mark_eV": -0.1}, "H 1s": {"electrons_per_atom": 1.3, "centre_eV": -1.27, "lower_mark_eV": -4.5, "upper_mark_eV": -0.3}}, "shares_within_0.3_eV_of_the_valence_band_top_percent": {"Ni 3d": 88, "H 1s": 10, "the rest": 1}, "shares_within_0.3_eV_of_the_conduction_band_bottom_percent": {"H 1s": 40, "Ni 3d": 23, "the rest": 37}, "shares_of_the_highest_filled_state_percent": {"H 1s": 96, "the rest": 4}, "shares_of_the_lowest_empty_state_percent": {"H 1s": 37, "Ni 3d": 23, "the rest": 40}}, "structure": {"cell": {"a": 5.662, "c": 5.024}, "sites": [["Cs", "1a", 0, 0, 0], ["Rb", "1b", "1/3", "2/3", 0.4124], ["Ni", "1c", "2/3", "1/3", 0.6607], ["H", "3d", 0.542, 0.458, 0.8335], ["H", "3d", 0.7924, 0.2076, 0.4899]], "relaxed_in": "r²SCAN+rVV10", "starting_structure": "a calculated one from the Alexandria database"}, "ground_state": {"method": "r²SCAN+rVV10", "program": "our DFT code", "energy_above_hull_meV_per_atom": 39, "magnetic_order": "none"}, "notes_on_the_results": {"notes": ["The highest energy at which Cs 5p holds most of the states is −6.82 eV, and the next band begins 2.05 eV above that. The highest energy at which Rb 4p holds most of the states is −9.52 eV, and the next band begins 2.30 eV above that.", "The remaining notes are on the crystal's structure and ground state.", "The crystal's strongest bonds, judged by their lengths, formed layers before its relaxation, and now form a three-dimensional network."]}, "run_times": {"this_property": ["Our DFT code, r²SCAN+rVV10 single point with density of states (9 atoms, 5×5×5 k-mesh, 1,584-point k-mesh for the density of states): 16 s on 16 vCPUs (AMD EPYC)."]}}